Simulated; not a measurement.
{"series": "surface segregation, as the dopant changes (its sublattice: cation sites; crystal: GaN; face: (0001)-2×2 with metal adatoms; cover: none; strain: strained by −3.0% in its plane)", "what_changes": "the dopant", "about": "These values are gathered from the members' own records, and the series may have further members that aren't given here. A pair of members is compared in the methods that have both. The methods disagree on it if two put it in opposite orders, each by more than any stated margin, and it's otherwise too close to tell if one is within that margin. Signs are counted likewise. A percentage is null where the mean size is within the margin. Agreement between methods doesn't show that they're right.", "quantities": [{"quantity": "the segregation energy from a deep layer to the lowest site in the outermost layer of the atoms that it replaces, with any cover left in place, in eV", "methods_and_checks": ["Plane-wave PAW DFT on slabs in the DFT code, with no zero-point terms. The structures were relaxed with r²SCAN+rVV10, and any other method is a single point on those. This sort of step missed our check against measurements. Against 6 measured segregation enthalpies on Si(001) and Ge(001), r²SCAN+rVV10 was off by 0.29 eV on average (53% of their mean size), and too low in 4. On the same structures the error was 0.30 eV (53%) in HSE06-D3(BJ), 0.26 eV (47%) in rev-vdW-DF2, 0.28 eV (51%) in RPBE. Of 9 differences over 0.3 eV between those cases, r²SCAN+rVV10 had the right sign in 8, and was off by 0.39 eV (72%) on average. The references are all one laboratory's, from growth that may not have reached equilibrium, and no compound was checked. RPBE has no dispersion term, so can put a state that dispersion binds, as it does a large adsorbed molecule, far too high. The methods' agreement is therefore also counted without it. "], "members": [{"member": "Al", "r²SCAN+rVV10": 2.34, "HSE06-D3(BJ)": 2.35, "rev-vdW-DF2": 2.38, "RPBE": 2.4, "ωB97M-V": 2.41}, {"member": "In", "r²SCAN+rVV10": -1.72, "HSE06-D3(BJ)": -1.72, "rev-vdW-DF2": -1.75, "RPBE": -1.83}], "agreement": {"margin": 0.03, "all methods but RPBE": {"on_each_member's_sign": {"agree": 2, "disagree": 0}, "on_each_pair's_order": {"agree": 1, "disagree": 0}}, "all methods": {"on_each_member's_sign": {"agree": 2, "disagree": 0}, "on_each_pair's_order": {"agree": 1, "disagree": 0}}, "HSE06-D3(BJ) against r²SCAN+rVV10": {"on_each_member's_sign": {"agree": 2, "disagree": 0}, "on_each_pair's_order": {"agree": 1, "disagree": 0}, "mean_difference": 0.005, "mean_absolute_difference_as_percent_of_the_mean_size": 0.2, "mean_absolute_difference_in_changes_between_members_as_percent_of_their_mean_size": 0.2}, "rev-vdW-DF2 against r²SCAN+rVV10": {"on_each_member's_sign": {"agree": 2, "disagree": 0}, "on_each_pair's_order": {"agree": 1, "disagree": 0}, "mean_difference": 0.005, "mean_absolute_difference_as_percent_of_the_mean_size": 1.7, "mean_absolute_difference_in_changes_between_members_as_percent_of_their_mean_size": 1.7}, "RPBE against r²SCAN+rVV10": {"on_each_member's_sign": {"agree": 2, "disagree": 0}, "on_each_pair's_order": {"agree": 1, "disagree": 0}, "mean_difference": -0.025, "mean_absolute_difference_as_percent_of_the_mean_size": 4.2, "mean_absolute_difference_in_changes_between_members_as_percent_of_their_mean_size": 4.2}}}, {"quantity": "the segregation energy from a deep layer to the lowest site in the second outermost layer of the atoms that it replaces, with any cover left in place, in eV", "methods_and_checks": ["Plane-wave PAW DFT on slabs in the DFT code, with no zero-point terms. The structures were relaxed with r²SCAN+rVV10, and any other method is a single point on those. This sort of step missed our check against measurements. Against 6 measured segregation enthalpies on Si(001) and Ge(001), r²SCAN+rVV10 was off by 0.29 eV on average (53% of their mean size), and too low in 4. On the same structures the error was 0.30 eV (53%) in HSE06-D3(BJ), 0.26 eV (47%) in rev-vdW-DF2, 0.28 eV (51%) in RPBE. Of 9 differences over 0.3 eV between those cases, r²SCAN+rVV10 had the right sign in 8, and was off by 0.39 eV (72%) on average. The references are all one laboratory's, from growth that may not have reached equilibrium, and no compound was checked. RPBE has no dispersion term, so can put a state that dispersion binds, as it does a large adsorbed molecule, far too high. The methods' agreement is therefore also counted without it. "], "members": [{"member": "Al", "r²SCAN+rVV10": 0.35, "HSE06-D3(BJ)": 0.37, "rev-vdW-DF2": 0.38, "RPBE": 0.4, "ωB97M-V": 0.35}, {"member": "In", "r²SCAN+rVV10": -0.93, "HSE06-D3(BJ)": -0.88, "rev-vdW-DF2": -0.94, "RPBE": -0.94, "ωB97M-V": -0.85}], "agreement": {"margin": 0.03, "all methods but RPBE": {"on_each_member's_sign": {"agree": 2, "disagree": 0}, "on_each_pair's_order": {"agree": 1, "disagree": 0}}, "all methods": {"on_each_member's_sign": {"agree": 2, "disagree": 0}, "on_each_pair's_order": {"agree": 1, "disagree": 0}}, "HSE06-D3(BJ) against r²SCAN+rVV10": {"on_each_member's_sign": {"agree": 2, "disagree": 0}, "on_each_pair's_order": {"agree": 1, "disagree": 0}, "mean_difference": 0.035, "mean_absolute_difference_as_percent_of_the_mean_size": 5.5, "mean_absolute_difference_in_changes_between_members_as_percent_of_their_mean_size": 2.3}, "rev-vdW-DF2 against r²SCAN+rVV10": {"on_each_member's_sign": {"agree": 2, "disagree": 0}, "on_each_pair's_order": {"agree": 1, "disagree": 0}, "mean_difference": 0.01, "mean_absolute_difference_as_percent_of_the_mean_size": 3.1, "mean_absolute_difference_in_changes_between_members_as_percent_of_their_mean_size": 3.1}, "ωB97M-V against r²SCAN+rVV10": {"on_each_member's_sign": {"agree": 2, "disagree": 0}, "on_each_pair's_order": {"agree": 1, "disagree": 0}, "mean_difference": 0.04, "mean_absolute_difference_as_percent_of_the_mean_size": 6.3, "mean_absolute_difference_in_changes_between_members_as_percent_of_their_mean_size": 6.3}, "RPBE against r²SCAN+rVV10": {"on_each_member's_sign": {"agree": 2, "disagree": 0}, "on_each_pair's_order": {"agree": 1, "disagree": 0}, "mean_difference": 0.02, "mean_absolute_difference_as_percent_of_the_mean_size": 4.7, "mean_absolute_difference_in_changes_between_members_as_percent_of_their_mean_size": 4.7}}}]}